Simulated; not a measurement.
{"formula": "HfPt2Cu", "space_group": "I4/mmm", "property": "relaxed structure and formation energy", "method": {"name": "r²SCAN", "program": "our DFT code", "known_error": "On alloys and other crystals with few anions or none in our tests, it missed measured formation enthalpies by 0.05 eV per atom and volumes by 1.5% on average. Its competing phases and elements may have used one too. Put on one zero, their energies agreed within 0.13 meV per atom in nine of ten, but about one magnetic run in fifty ended in another state."}, "notes": ["A learned potential took the relaxation's first steps, and DFT finished it. No distortion of lower symmetry was looked for, except any that an order of spins or orbitals brings, so the crystal may be unstable against one.", "The values with spin–orbit coupling rest on a further run, with no atom moved. All the others leave it out. In our tests on six compounds, our DFT code and VASP differed by 0.01 eV per atom on average in the coupling's effect on the formation energy.", "The hull is built from a list of measured and predicted phases of these elements, in the same method. Most of those were relaxed by a learned potential and then loosely by DFT, which in a few left the potential's cell as it was.", "In our tests the cohesive energies of 22 transition metals missed by 0.4 eV per atom on average, and a compound carries its elements' errors in proportion.", "The states at the Fermi level are averaged over about 0.1 eV.", "The formation energy is relative to hcp Hf, fcc Pt and fcc Cu."], "caution": "Some of these results are doubtful; see the notes after them.", "values": {"formation_energy_eV_per_atom": -0.924, "energy_above_hull_meV_per_atom": 0, "cohesive_energy_eV_per_atom": 6.33, "band_gap_eV": 0.0, "states_at_fermi_level_per_eV_per_atom": 0.35, "unenhanced_sommerfeld_coefficient_mJ_per_K2_per_mol_of_atoms": 0.81, "density_g_per_cm3": 16.99, "volume_Å3_per_atom": 15.45, "magnetic_order": "none", "formation_energy_with_spin_orbit_eV_per_atom": -0.908, "band_gap_with_spin_orbit_eV": 0.0, "states_at_fermi_level_with_spin_orbit_per_eV_per_atom": 0.36, "dimensions_of_bonding": 3, "is_polar": false, "nearest_neighbours_Å": {"Hf–Pt": 2.78, "Pt–Cu": 2.78}, "neighbours": {"Hf": "8 Pt at 2.78 Å and 4 Cu at 2.83 Å [cuboctahedron]", "Pt": "4 Hf at 2.78 Å, 4 Cu at 2.78 Å and 4 Pt at 2.83 Å [cuboctahedron]", "Cu": "8 Pt at 2.78 Å and 4 Hf at 2.83 Å [cuboctahedron]"}, "shortest_distances_of_other_pairs_Å": {"Hf–Hf": 4.0, "Cu–Cu": 4.0}, "lowest_mixture_of_other_formulas": [{"formula": "HfPt3", "space_group": "P6_3/mmc", "share_of_atoms": 0.432, "formation_energy_eV_per_atom": -1.15, "structure_is_from": "the Materials Project"}, {"formula": "HfPtCu4", "space_group": "F-43m", "share_of_atoms": 0.375, "formation_energy_eV_per_atom": -0.426, "structure_is_from": "Alexandria"}, {"formula": "Hf7Pt10", "space_group": "Cmce", "share_of_atoms": 0.193, "formation_energy_eV_per_atom": -1.201, "structure_is_by_analogy": true}], "energy_above_that_mixture_meV_per_atom": -35}, "structure": {"cell": {"a": 3.998, "c": 7.732}, "sites": [["Hf", "2a", 0, 0, 0], ["Pt", "4d", 0, 0.5, 0.25], ["Cu", "2b", 0, 0, 0.5]], "relaxed_in": "r²SCAN", "before_relaxation": {"source": "a calculated one from the Open Quantum Materials Database", "space_group": "I4/mmm", "cell": {"a": 4.019, "c": 7.784}, "sites": [["Hf", "2a", 0, 0, 0], ["Pt", "4d", 0, 0.5, 0.25], ["Cu", "2b", 0, 0, 0.5]]}}, "notes_on_the_results": {"notes": ["Learned potentials relaxed some other structures of this formula and put them higher, and DFT didn't calculate them, so one may still be lower. The nearest is in space group Pmmn, and is estimated to lie about 15 meV per atom higher.", "The relaxed crystal is itself among the listed phases, one from OQMD.", "No lower state came from starting with parallel spins."]}, "run_times": {"relaxation_and_ground_state": ["The learned potential PET-MAD, first guess at the structure, which DFT may not use (4 atoms): 12 s on 4 vCPUs (AMD EPYC).", "Our DFT code, r²SCAN single point, 4 runs (4 atoms): from 7 s to 10 s (both of those: 600 k-points, spin-polarised, light settings) on 4 vCPUs (AMD EPYC), summing to 36 s.", "Our DFT code, r²SCAN relaxation (4 atoms, 600 k-points, 5 steps): 14 s on 4 vCPUs (AMD EPYC).", "Our DFT code, r²SCAN relaxation (4 atoms, 3,456 k-points, 6 steps): 17 s on 16 vCPUs (AMD EPYC).", "Our DFT code, r²SCAN single point with band energies (4 atoms, 800 k-points, bands at 301 k-points): 21 s on 4 vCPUs (AMD EPYC).", "Our DFT code, r²SCAN single point with density of states (4 atoms, 15×15×15 k-mesh): 24 s on 4 vCPUs (AMD EPYC).", "Our DFT code, r²SCAN+SOC single point with density of states (4 atoms, 15×15×15 k-mesh): 28 s on 16 vCPUs (AMD EPYC).", "Together these used 19 vCPU-minutes."]}}